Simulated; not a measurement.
{"formula": "SrAg2GeSe2S2", "space_group": "C2", "property": "refractive index and optical absorption", "method": {"name": "r²SCAN by independent particles, moved to HSE06's gap, without excitons, local fields, phonons or spin–orbit coupling", "program": "dft", "known_error": "In our tests on 54 crystals with direct gaps over 1.2 eV, it missed the refractive index measured below the gap by 3% on average, while Abbe numbers were about a quarter too high, and absorption near the edge was often only half the measured."}, "notes": ["The onsets share the error of HSE06's gap. In our tests on 80 compounds of Cu or Ag, HSE06 missed the measured gap by 0.35 eV on average, and was usually too narrow.", "Coordinates of k are in the reciprocal axes of the conventional cell.", "The remaining notes are on the crystal's structure and ground state.", "r²SCAN puts Cu's and Ag's filled d levels too high, so such a compound's gap is typically 0.6 to 1.1 eV too narrow, and can close."], "caution": "Some of these results are doubtful; see the notes after them.", "structure": {"cell": {"a": 9.844, "b": 7.836, "c": 6.949, "beta": 133.79}, "sites": [["Ag", "2a", 0, 0, 0], ["Ag", "2a", 0, 0.3831, 0], ["Sr", "2b", 0, 0.6767, 0.5], ["Ge", "2b", 0, 0.1652, 0.5], ["Se", "4c", 0.1954, 0.3387, 0.885], ["S", "4c", 0.1822, 0.0056, 0.4912]], "relaxed_in": "r²SCAN", "starting_structure": "a calculated one from the Open Quantum Materials Database"}, "values": {"refractive_index_at_long_wavelengths": 2.54, "electronic_permittivity": 6.43, "refractive_index_at_589_nm": 2.75, "refractive_index_at_589_nm_by_polarisation": {"along b": 2.59, "at 21° from a": 2.8, "at 23° from c": 2.86}, "birefringence_at_long_wavelengths": 0.19, "birefringence_at_589_nm": 0.274, "abbe_number": null, "onset_of_direct_absorption_at_1_per_μm_eV": 2.44, "onset_above_band_gap_eV": 1.32, "onset_of_direct_absorption_at_10_per_μm_eV": 3.13, "direct_absorption_at_589_nm_per_μm": 0.42, "efficiency_of_an_ideal_solar_cell_0.5_μm_thick_by_direct_absorption_percent": 9.0}, "ground_state": {"method": "r²SCAN", "program": "dft", "energy_above_hull_meV_per_atom": 8, "magnetic_order": "none"}, "notes_on_the_results": {"notes": ["Every transition is moved up by 0.58 eV, which makes the least direct gap 1.28 eV, as in HSE06. The band gap in HSE06 is 1.12 eV, and without phonons nothing is absorbed between the two.", "The transition across r²SCAN's least direct gap, at the zone-boundary point k = (0, 1, 0), is weak: its Kane energy 2|p|²/m is 0.04 eV, as a mean over polarisations. The first transition at that point whose mean Kane energy is 1 eV or more lies 1.99 eV higher.", "Direct absorption that is under 1 per μm, but can still matter in a thick piece, begins at the least direct gap of 1.28 eV.", "Some polarisation reaches 1 per μm at 2.20 eV, and at 2.70 eV all of them do, a spread of 0.50 eV. The first polarisation lies at 6° from c and the last along b, 90° apart.", "Up to 8 eV, the mean ε₂, smoothed by 0.1 eV, has peaks of 7.8 at 5.0 eV and 8.5 at 6.3 eV.", "Light of 589 nm lies above the direct gap, so the index there is the real part of a complex one, which we haven't tested and which can change fast with the wavelength. The mean index rises by 0.2059 from 656 to 486 nm, for an Abbe number of 8.5, which doesn't count, since the crystal absorbs at or near those wavelengths.", "Sunlight (AM1.5G) offers 43.8 mA/cm² above the band gap of 1.12 eV, of which a film 500 nm thick on a mirror, with no reflection at its front, absorbs 12.3 by direct transitions. With only the radiative loss of a perfect absorber with that gap, a film's efficiency would be 9.0%."]}, "run_times": {"this_property": ["HSE06 single point with band energies (8 atoms, 100 k-points, bands at 1 k-point): 24 s on 16 vCPUs (AMD EPYC).", "r²SCAN single point with independent-particle optics (8 atoms, 180 k-points, 95 bands, k·p interpolation between the k-points): 80 s on 4 vCPUs (AMD EPYC).", "r²SCAN single point with independent-particle optics (8 atoms, 180 k-points, 1 k-point for the optics, 18 empty bands): 34 s on 4 vCPUs (AMD EPYC).", "Together these used 14 vCPU-minutes."]}}